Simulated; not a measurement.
{"formula": "BaLaAuSe3", "space_group": "P2_1/m", "property": "band gap under pressure", "method": {"name": "r²SCAN+rVV10, from cells of slightly less and more volume with the shape and atoms relaxed, at 0 K", "program": "dft", "known_error": "In our tests of r²SCAN on nine mostly stiff crystals without moments, the gap's dE/d ln V was on average 1.0 eV from the measured one and its dE/dP 7 meV per GPa, though a soft crystal's error per GPa can be many times that."}, "notes": ["The slopes leave out spin–orbit coupling, which can change them."], "caution": "Some of these results are doubtful; see the notes after them.", "structure": {"cell": {"a": 8.911, "b": 4.311, "c": 9.505, "beta": 103.9}, "sites": [["Ba", "2e", 0.1906, 0.25, 0.2392], ["La", "2e", 0.6766, 0.25, 0.1695], ["Au", "2e", 0.0979, 0.25, 0.5861], ["Se", "2e", 0.0978, 0.25, 0.8657], ["Se", "2e", 0.5628, 0.25, 0.8409], ["Se", "2e", 0.7598, 0.25, 0.4901]], "relaxed_in": "r²SCAN+rVV10", "starting_structure": "a calculated one from the Alexandria database"}, "values": {"gap_slope_with_pressure_meV_per_GPa": -22.4, "gap_slope_with_log_volume_eV": 1.0, "least_direct_gap_slope_with_log_volume_eV": 0.84, "hydrostatic_bulk_modulus_GPa": 44.6}, "ground_state": {"method": "r²SCAN+rVV10", "program": "dft", "energy_above_hull_meV_per_atom": 53, "band_gap_eV": 0.98, "band_gap_with_spin_orbit_eV": 0.94, "magnetic_order": "none"}, "notes_on_the_results": {"notes": ["With 2% less and more volume (steps of 0.02 in ln V), and the shape and atoms relaxed, the pressure changes by +0.93 and −0.86 GPa, which is a bulk modulus of 44.6 GPa. Each 1% of volume changes a by 0.49%, b by 0.22% and c by 0.28%, and the angles too.", "The r²SCAN+rVV10 gap changes by −20 meV when squeezed and by +20 meV when stretched, so dE/d ln V is 1.00 eV and dE/dP is −22.4 meV per GPa.", "The least direct gap changes by −17 meV when squeezed and by +17 meV when stretched, so its dE/d ln V is 0.84 eV and its dE/dP is −18.8 meV per GPa.", "A slope of under 1 eV in the volume is within the method's error, so even its sign is unsure.", "The remaining notes are on the crystal's structure and ground state.", "Another structure of this formula, one built by analogy with a form of BaGdAuSe₃, in space group Cmcm, lies 44 meV per atom below the crystal.", "At its size, the gap in r²SCAN+rVV10 is typically 20 to 40% too narrow, by our tests, and can be under half the real one."]}, "run_times": {"this_property": ["r²SCAN+rVV10 relaxation in a fixed cell, 9 runs (12 atoms, 100 k-points): from 11 s (3 steps) to 45 s (6 steps) on 16 vCPUs, summing to 3.7 min.", "r²SCAN+rVV10 single point with band energies, 3 runs (12 atoms): from 7 s (24 k-points, bands at 32 k-points) to 15 s (72 k-points, bands at 32 k-points) on 16 vCPUs, summing to 37 s.", "Together these used 69 vCPU-minutes."]}}